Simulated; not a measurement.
{"conductor": "RuAl (CsCl type)", "space_group": "Pm-3m (221)", "shape": "a free-standing (100) film with both faces ending in Al", "atoms_in_the_bare_cut's_repeat": "Al2Ru", "nominal_thickness_nm_at_r²SCAN's_lattice": 0.45, "series": ["The (100) films of RuAl (CsCl type) with both faces ending in Al"], "about": "The ballistic conductance counts the channels that are open along the current, with the atoms at rest. It's the most that this perfect periodic structure could pass, with ideal contacts, and isn't a resistivity: a real line conducts far less once it's longer than a mean free path, and roughness can scatter its surface's states most.", "method": "Plane-wave PAW DFT in VASP, in r²SCAN, PBEsol, RPBE and PBEsol+SOC, at 450 eV, with the datasets Al and Ru_pv, about 15 Å of vacuum and no dipole correction. The structure is r²SCAN's, and in PBEsol and RPBE it's scaled evenly to that method's own bulk volume, without being relaxed again. PBEsol+SOC adds spin–orbit coupling to PBEsol's converged potential from a run with no spin, without further self-consistency. The self-consistent run, which gives the work function, has a Gaussian smearing of 0.06 eV, and k-points that span 60 Å or more. In its fixed potential we took the bands and their slopes at 382 k-points in r²SCAN, on a mesh that is 2 times as fine near the Fermi level. Our own script then continued each level linearly across its cell of that mesh, found the chemical potential at 300 K, and averaged the number of open channels over the electrons' energies. The bulk's values are calculated likewise, along the same direction. The nominal thickness is that of a layer that holds the conductor's atoms at the bulk's mean volume for an atom. The excess energy is at 0 K, over as much of the bulk crystal as its atoms make, with the rest as Al metal. That is a lower bound, as the conductor may form a richer compound before it can stand beside that element. 1 fΩ m² is 10⁻¹⁵ Ω m², and one quantum is 77.5 µS.", "structure_found_by": "It's a flat cut through the crystal. It keeps r²SCAN's bulk lattice along its plane, in the shortest repeat. PBEsol relaxed all its atoms, both as cut and from a shaken start with no symmetry. The shaken one ended no lower, to within 4 meV, so r²SCAN then relaxed the other. Longer repeats and other packings weren't searched, so it needn't be the lowest form, and a real film might reconstruct or break up. r²SCAN's relaxation has 0.1 eV of smearing, and k-points that span 40 Å or more. With those it also tried a start with parallel moments. The cell is 0.036 eV lower with moments, so it was relaxed again with them, and the other methods start from those. Each method's final run also started from larger moments, whose state is taken, with no further relaxation, if it's over 3 meV lower. Another magnetic order may be lower still.", "tests": "Our sums gave free electrons' exact conductance within 1% in one, two and three dimensions, but they can miscount at a node or a small gap, usually upwards, unless the mesh there is very fine. Several metals' bulk conductances are within about 1% of those that a second code, our DFT code, gave by another method, and CoSi's and CuAl2's within 3%. A finer mesh moved most tested bulks' by at most about 1%. In seven films, of Cu, Ru, Mo, NiAl, MoP, CoSi and NbAs, a cutoff of 600 eV, 5 Å more vacuum, denser k-points or a finer mesh for the bands moved r²SCAN's conductance by at most 1.1%, its excess energy by 0.4% and its work function by 0.03 eV (0.7%). ", "lab_check": "The conductance hasn't been checked against measurements. The work functions missed our check, on 24 clean faces of ten elements, in films of 1.5 nm or more, against Derry, Kern and Worth's recommended values (as arXiv:1902.07811 quotes them). On average r²SCAN's were 0.28 eV (5.9%) off, PBEsol's 0.20 eV (4.2%) and RPBE's 0.41 eV (8.7%), mostly too low, where our mark was 5%. Their changes between faces were 38 to 43% off, against a mark of 35%, though about 89% had the right sign.", "doubts": ["Some of these results are doubtful; see the notes after them."], "results": {"r²SCAN": {"ballistic_conductance_along": {"[010]": {"in_quanta_of_2e2_over_h_per_nm_of_width": 3.58, "per_area_of_the_cross_section_per_fOhm_m2": 0.62, "the_bulk's_per_fOhm_m2": 1.27, "over_the_bulk's": 0.489, "quanta_with_the_chemical_potential_shifted_by_eV": {"-0.2": 2.99, "-0.1": 3.5, "+0.1": 3.69, "+0.2": 3.85}, "percent_in_the_up_spin": 72, "conductivity_over_the_bulk's_if_all_states_had_one_lifetime": 0.367}, "[011]": {"in_quanta_of_2e2_over_h_per_nm_of_width": 3.1, "per_area_of_the_cross_section_per_fOhm_m2": 0.536, "the_bulk's_per_fOhm_m2": 1.36, "over_the_bulk's": 0.394, "quanta_with_the_chemical_potential_shifted_by_eV": {"-0.2": 2.44, "-0.1": 2.92, "+0.1": 3.22, "+0.2": 3.37}, "percent_in_the_up_spin": 74, "conductivity_over_the_bulk's_if_all_states_had_one_lifetime": 0.367}}, "density_of_states_at_the_chemical_potential_per_eV_and_atom_of_the_conductor": 0.438, "the_bulk's_density_of_states": 0.773, "work_function_eV": 3.64, "excess_energy_eV_per_atom": 0.371, "excess_energy_per_nominal_surface_J_m2": 1.0, "moments_in_the_atoms'_spheres_muB": {"least": 0.03, "most": 0.14, "sum": 0.2}}, "PBEsol": {"lengths_scaled_by": 0.9978, "ballistic_conductance_along": {"[010]": {"in_quanta_of_2e2_over_h_per_nm_of_width": 3.89, "per_area_of_the_cross_section_per_fOhm_m2": 0.674, "the_bulk's_per_fOhm_m2": 1.28, "over_the_bulk's": 0.527, "quanta_with_the_chemical_potential_shifted_by_eV": {"-0.2": 2.75, "-0.1": 3.16, "+0.1": 4.15, "+0.2": 5.02}, "percent_in_the_up_spin": 65, "conductivity_over_the_bulk's_if_all_states_had_one_lifetime": 0.348}, "[011]": {"in_quanta_of_2e2_over_h_per_nm_of_width": 3.39, "per_area_of_the_cross_section_per_fOhm_m2": 0.589, "the_bulk's_per_fOhm_m2": 1.37, "over_the_bulk's": 0.43, "quanta_with_the_chemical_potential_shifted_by_eV": {"-0.2": 2.27, "-0.1": 2.61, "+0.1": 3.66, "+0.2": 4.46}, "percent_in_the_up_spin": 67, "conductivity_over_the_bulk's_if_all_states_had_one_lifetime": 0.348}}, "density_of_states_at_the_chemical_potential_per_eV_and_atom_of_the_conductor": 0.731, "the_bulk's_density_of_states": 0.794, "work_function_eV": 3.61, "excess_energy_eV_per_atom": 0.412, "excess_energy_per_nominal_surface_J_m2": 1.12, "moments_in_the_atoms'_spheres_muB": {"least": 0.02, "most": 0.09, "sum": 0.13}}, "RPBE": {"lengths_scaled_by": 1.0125, "ballistic_conductance_along": {"[010]": {"in_quanta_of_2e2_over_h_per_nm_of_width": 3.63, "per_area_of_the_cross_section_per_fOhm_m2": 0.621, "the_bulk's_per_fOhm_m2": 1.24, "over_the_bulk's": 0.5, "quanta_with_the_chemical_potential_shifted_by_eV": {"-0.2": 2.76, "-0.1": 3.37, "+0.1": 3.98, "+0.2": 4.41}, "percent_in_the_up_spin": 71, "conductivity_over_the_bulk's_if_all_states_had_one_lifetime": 0.359}, "[011]": {"in_quanta_of_2e2_over_h_per_nm_of_width": 3.22, "per_area_of_the_cross_section_per_fOhm_m2": 0.55, "the_bulk's_per_fOhm_m2": 1.33, "over_the_bulk's": 0.414, "quanta_with_the_chemical_potential_shifted_by_eV": {"-0.2": 2.27, "-0.1": 2.85, "+0.1": 3.56, "+0.2": 3.97}, "percent_in_the_up_spin": 75, "conductivity_over_the_bulk's_if_all_states_had_one_lifetime": 0.359}}, "density_of_states_at_the_chemical_potential_per_eV_and_atom_of_the_conductor": 0.575, "the_bulk's_density_of_states": 0.855, "work_function_eV": 3.49, "excess_energy_eV_per_atom": 0.342, "excess_energy_per_nominal_surface_J_m2": 0.9, "moments_in_the_atoms'_spheres_muB": {"least": 0.02, "most": 0.13, "sum": 0.17}}, "PBEsol+SOC": {"lengths_scaled_by": 0.9978, "ballistic_conductance_along": {"[010]": {"in_quanta_of_2e2_over_h_per_nm_of_width": 4.19, "per_area_of_the_cross_section_per_fOhm_m2": 0.726, "the_bulk's_per_fOhm_m2": 1.26, "over_the_bulk's": 0.574, "quanta_with_the_chemical_potential_shifted_by_eV": {"-0.2": 2.73, "-0.1": 3.2, "+0.1": 5.01, "+0.2": 5.11}, "conductivity_over_the_bulk's_if_all_states_had_one_lifetime": 0.35}, "[011]": {"in_quanta_of_2e2_over_h_per_nm_of_width": 3.57, "per_area_of_the_cross_section_per_fOhm_m2": 0.619, "the_bulk's_per_fOhm_m2": 1.34, "over_the_bulk's": 0.463, "quanta_with_the_chemical_potential_shifted_by_eV": {"-0.2": 2.27, "-0.1": 2.69, "+0.1": 4.56, "+0.2": 4.7}, "conductivity_over_the_bulk's_if_all_states_had_one_lifetime": 0.35}}, "density_of_states_at_the_chemical_potential_per_eV_and_atom_of_the_conductor": 1.08, "the_bulk's_density_of_states": 0.787}}, "agreement_on_the_conductance_per_area": {"[010]": {"range_across_methods_as_percent_of_their_mean": 16, "it_is": "below the bulk's in every method"}, "[011]": {"range_across_methods_as_percent_of_their_mean": 14, "it_is": "below the bulk's in every method"}}, "inside_the_film": {"about": "In r²SCAN. The shares of the conductance along [010] weigh each state by its projections on the atoms' spheres, which favour d orbitals.", "layers": 3, "spacings_of_the_top_layers_in_the_bulk_and_here_A": [[1.492, 1.379], [1.492, 1.379]], "percent_of_the_conductance_by_layer_from_the_top": [["Al", 14.6], ["Ru", 70.8], ["Al", 14.6]]}, "structure_in_r²SCAN": {"repeat_A": [[2.983, 0.0, 0.0], [0.0, 2.983, 0.0]], "currents'_directions": {"[010]": [1.0, 0.0, 0.0], "[011]": [0.707, 0.707, 0.0]}, "atoms_A": [["Al", 1.492, 1.492, 7.621], ["Ru", 2.983, 2.983, 9.0], ["Al", 1.492, 1.492, 10.379]], "their_moments_muB": [0.03, 0.13, 0.03]}, "notes_on_the_results": {"doubts": ["It has moments in r²SCAN, unlike the bulk in these runs. r²SCAN tends to overestimate a metal's moments, so they may be too large or spurious.", "PBEsol's state has some spin, which PBEsol+SOC leaves out, so their difference needn't have the size, or even the sign, of spin–orbit coupling's own effect."]}, "run_times": ["r²SCAN relaxation of a bulk crystal, in VASP, 3 runs (1 to 2 atoms): 12 to 28 s each on 16 vCPUs (AMD EPYC).", "r²SCAN bands of a bulk crystal, in VASP (2 atoms): 431 s on 16 vCPUs (Intel Xeon).", "PBEsol relaxation of a bulk crystal, in VASP, 4 runs (1 to 2 atoms): 6 to 12 s each on 16 vCPUs (AMD EPYC, Intel Xeon).", "PBEsol bands of a bulk crystal, in VASP (2 atoms): 132 s on 16 vCPUs (Intel Xeon).", "RPBE relaxation of a bulk crystal, in VASP, 4 runs (1 to 2 atoms): 6 to 16 s each on 16 vCPUs (AMD EPYC).", "RPBE bands of a bulk crystal, in VASP (2 atoms): 176 s on 16 vCPUs (Intel Xeon).", "PBEsol bands with spin–orbit coupling of a bulk crystal, in VASP (2 atoms): 924 s on 16 vCPUs (AMD EPYC).", "PBEsol relaxation of a film, in VASP, 2 runs (3 atoms): 30 to 115 s each on 16 vCPUs (AMD EPYC, Intel Xeon).", "r²SCAN relaxation of a film, in VASP, 2 runs (3 atoms): 62 to 115 s each on 16 vCPUs (AMD EPYC).", "r²SCAN single point of a film, in VASP, 2 runs (3 atoms): 141 to 224 s each on 16 vCPUs (AMD EPYC).", "r²SCAN bands of a film, in VASP (3 atoms): 521 s on 16 vCPUs (AMD EPYC).", "r²SCAN single point of a bulk crystal, in VASP, 2 runs (1 to 2 atoms): 20 to 62 s each on 16 vCPUs (AMD EPYC, Intel Xeon).", "PBEsol bands of a film, in VASP (3 atoms): 251 s on 16 vCPUs (AMD EPYC).", "PBEsol single point of a film, in VASP (3 atoms): 57 s on 16 vCPUs (AMD EPYC).", "PBEsol single point of a bulk crystal, in VASP, 2 runs (1 to 2 atoms): 5 to 20 s each on 16 vCPUs (AMD EPYC).", "RPBE bands of a film, in VASP (3 atoms): 387 s on 16 vCPUs (AMD EPYC).", "RPBE single point of a film, in VASP (3 atoms): 76 s on 16 vCPUs (Intel Xeon).", "RPBE single point of a bulk crystal, in VASP, 2 runs (1 to 2 atoms): 37 to 64 s each on 16 vCPUs (AMD EPYC).", "PBEsol bands with spin–orbit coupling of a film, in VASP (3 atoms): 1,040 s on 16 vCPUs (Intel Xeon)."]}